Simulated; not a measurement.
{"formula": "YFeO3", "space_group": "Pnma", "property": "the electronic and static permittivities, Born charges and optical vibrations at Γ", "method": {"name": "the dielectric response, starting from the crystal as relaxed in r²SCANh", "program": "our DFT code", "run_in": "r²SCAN, with HSE06's ε∞", "as_run": ["A magnet's response isn't set up here in r²SCANh, so the crystal was relaxed again in r²SCAN. Its cell is then 0.4% larger, and its gap on the k-mesh is 1.72 eV."], "in_general": "Perturbation theory gives the electronic permittivity and, except in most magnets, the Born charges. Where it can't take the ground state's functional, another stands in. Harmonic vibrations give the ions' part. Against measurements, r²SCAN's electronic permittivity was typically 5% off (HSE06's 2%), at worst 31% high or 66% low, and the top frequency 3%. Across 120 crystals, r²SCAN's static permittivity was typically 4% off below 20, and 21% above. Our DFT code gives the electrons' response and force constants. A repeat uses VASP. Our own scripts take slopes where runs give only forces or Berry phases, impose symmetry and sum rules, find the modes, and apply Gonze and Lee's formulas.", "caveats": ["Our DFT code calculated the vibrations at Γ and the Born charges in r²SCAN, from the forces and the Berry phases with atoms moved, for the relaxed crystal, in its magnetic order. Perturbation theory here doesn't take that functional with spin, so the electronic permittivity is HSE06's, on the same structure. In our tests HSE06's electronic permittivity was 5% below the measured one in MnO, and 7 to 25% below PBEsol+U's in four oxides."]}, "notes": ["A magnet's response isn't set up here in r²SCANh, so the crystal was relaxed again in r²SCAN. Its cell is then 0.4% larger, and its gap on the k-mesh is 1.72 eV.", "Our DFT code calculated the vibrations at Γ and the Born charges in r²SCAN, from the forces and the Berry phases with atoms moved, for the relaxed crystal, in its magnetic order. Perturbation theory here doesn't take that functional with spin, so the electronic permittivity is HSE06's, on the same structure. In our tests HSE06's electronic permittivity was 5% below the measured one in MnO, and 7 to 25% below PBEsol+U's in four oxides."], "structure": {"cell": {"a": 5.585, "b": 7.591, "c": 5.266}, "sites": [["Y", "4c", 0.0691, 0.25, 0.4812], ["Fe", "4a", 0, 0, 0], ["O", "4c", 0.4601, 0.25, 0.6113], ["O", "8d", 0.1957, 0.5572, 0.6931]], "relaxed_in": "r²SCANh", "starting_structure": "a measured one from the Crystallography Open Database"}, "values": {"electronic_permittivity": "4.96 (in HSE06, on the structure from r²SCAN)", "static_permittivity": 29.1, "refractive_index": "2.227 (in HSE06, on the structure from r²SCAN)", "birefringence": "0.05 (in HSE06, on the structure from r²SCAN)", "lowest_optical_vibration_at_Γ_in_cm⁻¹": "96 (in r²SCAN)", "highest_vibration_at_Γ_without_the_longitudinal_shift_in_cm⁻¹": "626 (in r²SCAN)", "highest_vibration_at_Γ_with_the_longitudinal_shift_in_cm⁻¹": 689}, "notes_on_the_results": {"notes": ["Electronic permittivity ε∞, with the ions held: 5.07 along a, 4.85 along b and 4.95 along c, with a mean of 4.96. Well below the gap and above the vibrations, the mean gives a refractive index of 2.227, and the birefringence is 0.050.", "Born charges in e, as means over directions: Y +3.84, Fe +4.31, O1 −2.73 (principal values −3.43, −2.77 and −1.99), O2 −2.71 (principal values −3.57, −2.39 and −2.18).", "Static permittivity, with the ions free and the cell held: 27.7 along a, 30.3 along b and 29.2 along c, with a mean of 29.1. Of the 24.1 that the ions add to the mean, 4.11 comes from the vibration at 237 cm⁻¹ (kinetic energy 61% Fe and 35% O), 3.39 from that at 301 cm⁻¹ (55% O and 40% Fe) and 3.16 from that at 167 cm⁻¹ (42% O, 40% Y and 18% Fe). The lowest vibration that adds 0.1 or more is at 132 cm⁻¹ (62% Y and 33% Fe), and adds 0.22. The polar vibrations' mean frequency, weighted by what each adds and taken over inverse squares, is 229 cm⁻¹.", "Optical vibrations at Γ, without the longitudinal shift, run from 96 to 626 cm⁻¹, and number 57. The lowest one's kinetic energy is 63% Y, 20% O and 17% Fe, and the highest one's 100% O. With the field that a long polar wave brings, the highest frequency in any direction is 689 cm⁻¹, and that vibration's kinetic energy is 78% O and 14% Fe.", "For comparison, the crystal was relaxed again and calculated wholly in PBEsol, with a U of 3.5 eV on Fe. Its volume there is 0.6% smaller. That gives a mean electronic permittivity of 6.41 and a static one of 27.5, with the lowest vibration at 91 cm⁻¹."]}, "run_times": {"this_calculation": ["Our DFT code, r²SCAN single point (20 atoms, 54 k-points, spin-polarised): 26 s on 4 vCPUs (AMD EPYC).", "Our DFT code, r²SCAN single point (20 atoms, 180 k-points, spin-polarised): 59 s on 16 vCPUs (Intel Xeon).", "Our DFT code, r²SCAN relaxation (20 atoms, 54 k-points, spin-polarised, 5 steps): 33 s on 16 vCPUs (AMD EPYC).", "Our DFT code, r²SCAN single point with band energies, 2 runs (20 atoms, 180 k-points, spin-polarised): 31 s (bands at 102 k-points) and 32 s (bands at 20 k-points) on 16 vCPUs (Intel Xeon).", "Our DFT code, r²SCAN finite-difference Γ-point phonons with their ground state (20 atoms, 72 k-points, spin-polarised): 13 min on 16 vCPUs (Intel Xeon).", "Our DFT code, r²SCAN single point with Berry-phase polarisation, 18 runs (20 atoms, 120 k-points, spin-polarised): 80 s to 6.5 min each on 16 vCPUs, summing to 58 min.", "Our DFT code, HSE06 single point (20 atoms, 24 k-points, spin-polarised): 6.7 min on 16 vCPUs (Intel Xeon).", "Our DFT code, HSE06 DFPT permittivity and Born charges with their ground state (20 atoms, 24 k-points, spin-polarised): 14 min on 32 vCPUs (Intel Xeon).", "Our DFT code, PBEsol+U single point (20 atoms, 54 k-points, spin-polarised): 32 s on 4 vCPUs (Intel Xeon).", "Our DFT code, PBEsol+U single point (20 atoms, 180 k-points, spin-polarised): 45 s on 16 vCPUs (Intel Xeon).", "Our DFT code, PBEsol+U relaxation (20 atoms, 54 k-points, spin-polarised, 6 steps): 35 s on 16 vCPUs (Intel Xeon).", "Our DFT code, PBEsol+U single point with band energies, 2 runs (20 atoms, 180 k-points, spin-polarised): 18 s (bands at 5 k-points) and 35 s (bands at 102 k-points) on 16 vCPUs (Intel Xeon).", "Our DFT code, PBEsol+U DFPT Γ-point phonons, permittivity and Born charges with their ground state (20 atoms, 72 k-points, 288-point k-mesh for the field's response in a reduced basis, spin-polarised): 22 min on 16 vCPUs (Intel Xeon).", "Together these used 35 vCPU-hours."]}}